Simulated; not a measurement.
{"subject": "Diffusion of one Ge adatom on bare β-Mo₂N(001)", "series": ["Adatoms on bare β-Mo₂N(001), in which the adatom changes", "Ge adatoms on bare faces of compounds and semiconductors, in which the substrate changes"], "substrate": "The cell has Mo₆₄N₃₂ and one adatom, in 12.01 × 12.01 Å at 90°, and is 21.9 Å high. The slab was cut from the bulk crystal, with 4 atomic layers. The lowest 2 are held at the bulk's places. The best arrangements from annealing with the learned potential PET-MAD-S were at most 0.01 eV lower in DFT. Its lattice constants are r²SCAN+rVV10's. In r²SCAN+rVV10 this slab is slightly lower with weak magnetic moments, which may be an artefact of the functional. The clean slab was relaxed in each semilocal method, also from one random shake, which found nothing lower by over 0.02 eV.", "method": {"rev-vdW-DF2": "Plane-wave PAW in the DFT code, with a cutoff of 510 eV (the middle of a smooth one), 3 × 3 k-points centred on Γ, Gaussian smearing of 0.15 eV extrapolated to zero, and a dipole correction. Sites and saddles were run without spin, unless a test of each found a lower magnetic state. Each site and saddle is converged to 0.03 eV/Å on DFT's own forces, and each saddle's DFT curvature along its path is negative or nearly zero, unless a doubt says otherwise. Forces had an SCF tolerance of 1e-6 eV an atom, which is looser than the default. Each energy had the default, and the program's search for lower electronic states. In a magnetic slab that search keeps the order of the slab's moments.", "r²SCAN+rVV10": "Converged in the same way in the same cell, with a cutoff of 510 eV. Its points began at rev-vdW-DF2's, and it had no search of its own for other sites or paths.", "RPBE": "Converged in the same way in the same cell, with a cutoff of 510 eV. Its points began at rev-vdW-DF2's, and it had no search of its own for other sites or paths.", "search": "The learned potential PET-MAD-S v1.6.0 and then PET-OMAD-S v1.0.0, corrected to this case's 18 rev-vdW-DF2 points, proposed the structures. From 9 unlike places it found 2 sites and traced 1 path between sites. Exchange with the surface's atoms isn't covered. Every energy here is DFT's, but which sites a saddle joins, and the stability of each point in other directions, rest on that corrected potential.", "left_out": "The energies have no zero-point or thermal part, and no spin–orbit coupling. The cell is neutral, and the surface has no defects but those named."}, "known_errors": ["Against 87 measured barriers on flat faces, mostly of metals, r²SCAN+rVV10's median error is 26% (0.08 eV), more often too high than too low, which misses our mark of 20%. Between cases that share an adatom or a substrate and differ by over 0.1 eV, it has the right order in 169 of 186 pairs, with a mean error of 47% of the mean difference. The measurements have errors too, and those of different laboratories sometimes differ severalfold. Only 9 of them aren't on metals (Ge(001), Si(001), TiO2(110), graphene), and there the median error is 31% (0.09 eV), or 26% in PBEsol.", "Against 26 measured adsorption energies of metal atoms, nearly all on metals, r²SCAN+rVV10's median error is 26% (0.53 eV; always guessing the measured median gives 15%), and it binds too strongly in 21. That misses our mark of 10%.", "A harder search from other starts, begun on another potential, was made for 19 random cases of this sort (4 slower ones, on the less symmetric faces above all, had not ended, and may do worse). It changed 1 of 18 barriers by over 0.03 eV (+0.12 eV), and 3 more had a value in only one of the searches. Rearranged structures are only met by chance, and it met one over 0.1 eV below the usual search's lowest in 4 of those cases. In one its lowest site was 0.1 eV (3%) lower.", "Thicker or wider slabs of this sort weren't tried with an adatom."], "meanings": "An adsorption energy is from the clean slab and the free atom, and is negative where the atom binds. A barrier for hopping is the highest saddle on the lowest route that was found from the adatom's lowest site to a copy of it, less that site's energy. A structure counts as rearranged, and not as a site, if an atom of the slab has left its place, or if the adatom lies over 2 Å below where it would touch the slab from above (by covalent radii).", "doubts": ["Some of these results are doubtful; see the notes after them."], "energies_eV": {"barrier for hopping, in the easiest direction": {"rev-vdW-DF2": 1.242, "r²SCAN+rVV10": 1.38, "RPBE": 1.171}, "adsorption energy": {"rev-vdW-DF2": -4.975, "r²SCAN+rVV10": -5.239, "RPBE": -4.244}}, "agreement_between_methods": ["The barrier for hopping spans 0.209 eV among these 3 methods, or 17% of their mean size.", "The adsorption energy spans 0.995 eV among these 3 methods, or 21% of their mean size.", "They agree on the sign of each energy that more than one of them gives."], "rates_per_second": {"about": "At 25, 100, 250 and 400 °C, for crossing one copy of that saddle from the site that its barrier counts from, by transition-state theory with no tunnelling or recrossing. Every method takes rev-vdW-DF2's prefactors, which treat the adatom alone, on a held slab, as a quantum harmonic oscillator. The prefactors haven't been checked against measurements, and an error of 0.1 eV in a barrier changes a rate 49-fold at 25 °C and 5.6-fold at 400 °C.", "hopping, in the easiest direction": {"prefactor": "4.5e12, 4.5e12, 4.5e12, 4.5e12 (from vibrations of 4.0, 4.8 and 4.9 THz at the site, and 3.8 and 5.6 THz across the saddle)", "rev-vdW-DF2": "4.6e-9, 7.6e-5, 4.9e0, 2.3e3", "r²SCAN+rVV10": "2.1e-11, 1.0e-6, 2.3e-1, 2.1e2", "RPBE": "7.3e-8, 6.9e-4, 2.4e1, 7.7e3", "fastest_over_slowest": "3.4e3, 6.6e2, 1.0e2, 37"}}, "routes_in_rev-vdW-DF2": {"barrier for hopping, in the easiest direction": "Routes of this height span the whole plane. On the corrected potential one of them has 2 moves, of 3.0 and 3.0 Å, and advances by (3.0, 3.0) Å."}, "sites_and_saddles_in_rev-vdW-DF2": {"lowest site": {"nearest_neighbours_A": "2 Mo at 2.62, 2 Mo at 2.64", "height_over_the_clean_slab's_outermost_atom_A": 1.32, "most_displaced_atom_of_the_slab": "N, by 0.09 Å", "adatom's_Bader_charge_e": -0.34, "adatom's_Hirshfeld_moment_muB": 0.0, "change_in_the_work_function_eV": 0.21, "atoms_around_the_adatom_A": "Ge 0.00 0.00 0.00; Mo -1.47 1.47 -1.58; Mo 1.47 -1.47 -1.58; Mo -1.46 -1.46 -1.64; Mo 1.46 1.46 -1.64; N -3.07 0.01 -1.38; N -0.01 3.07 -1.38; N 3.07 -0.01 -1.38; N 0.01 -3.07 -1.38; Mo 0.00 0.00 -3.41; N -1.50 1.50 -3.61; N 1.50 -1.50 -3.61"}, "saddle of the hop": {"energy_over_the_lowest_site_eV": 1.242, "nearest_neighbours_A": "1 N at 2.29, 1 Mo at 2.54, 1 Mo at 2.58", "height_over_the_clean_slab's_outermost_atom_A": 1.72, "most_displaced_atom_of_the_slab": "Mo, by 0.12 Å", "adatom's_Bader_charge_e": 0.02, "adatom's_Hirshfeld_moment_muB": 0.0, "change_in_the_work_function_eV": 0.07, "adatom's_rough_share_of_the_motion_along_the_path": 0.97, "atoms_around_the_adatom_A": "Ge 0.00 0.00 0.00; N 1.44 -0.08 -1.78; Mo -0.15 1.46 -2.08; Mo -0.20 -1.65 -1.97; N -1.65 2.97 -1.75; Mo 2.92 1.49 -2.01; Mo 2.90 -1.57 -2.08; N -1.66 -3.12 -1.71; Mo -3.13 1.43 -2.01; Mo -3.13 -1.56 -2.09; Mo -1.64 -0.08 -3.79; Mo 1.36 -0.05 -3.91"}, "other site 1": {"energy_over_the_lowest_site_eV": 1.059, "nearest_neighbours_A": "1 N at 1.99, 3 Mo at 2.86, 1 Mo at 2.90", "height_over_the_clean_slab's_outermost_atom_A": 1.57, "most_displaced_atom_of_the_slab": "N, by 0.42 Å", "adatom's_Bader_charge_e": 0.02, "adatom's_Hirshfeld_moment_muB": 0.0, "change_in_the_work_function_eV": 0.06, "atoms_around_the_adatom_A": "Ge 0.00 0.00 0.00; N -0.02 0.02 -1.99; Mo -1.57 -1.55 -1.82; Mo 1.55 1.57 -1.82; Mo 1.49 -1.49 -1.94; Mo -1.52 1.52 -1.94; Mo -0.01 0.01 -4.00"}}, "clean_surface": {"work_function_eV": {"rev-vdW-DF2": 4.14, "r²SCAN+rVV10": 3.77, "RPBE": 3.64}, "top_layer's_d_band_centre_from_the_Fermi_level_eV": {"rev-vdW-DF2": {"Mo": -0.27}}, "largest_Hirshfeld_moment_of_an_atom_muB": {"rev-vdW-DF2": 0.0, "r²SCAN+rVV10": 0.51, "RPBE": 0.0}}, "free_atom": {"moment_muB": {"rev-vdW-DF2": 2.0, "r²SCAN+rVV10": 2.0, "RPBE": 2.0}}, "notes_on_the_results": {"doubts": ["The clean slab is magnetic in r²SCAN+rVV10 (up to 0.51 μB on an atom), but not in rev-vdW-DF2 and RPBE. That magnetism may be an error of the functional, which its values then carry."]}, "run_times": ["r²SCAN+rVV10 relaxation of a clean slab (96 atoms): 3,805 s on 16 vCPUs (AMD EPYC).", "rev-vdW-DF2 relaxation of a clean slab, 2 runs (96 atoms): 217 to 707 s each on 16 vCPUs (AMD EPYC).", "search for sites and paths on the learned potential PET-MAD-S v1.6.0 (97 atoms): 146 s on 8 vCPUs (AMD EPYC).", "rev-vdW-DF2 single points that steer the search in the DFT code, 3 runs (97 atoms): 64 to 467 s each on 16 vCPUs (AMD EPYC, AMD EPYC 9755, Intel Xeon).", "search for sites and paths on the learned potential PET-OMAD-S v1.0.0, corrected to the DFT points so far, 3 runs (97 atoms): 111 to 233 s each on 8 vCPUs (AMD EPYC).", "rev-vdW-DF2 points that settle a minimum, and its search for lower states, in the DFT code, 2 runs (97 atoms): 593 to 670 s each on 16 vCPUs (Intel Xeon).", "rev-vdW-DF2 points that settle a saddle, and its search for lower states, in the DFT code (97 atoms): 896 s on 16 vCPUs (Intel Xeon).", "rev-vdW-DF2 single point of a clean slab, with the search for lower states, in the DFT code (96 atoms): 525 s on 16 vCPUs (AMD EPYC).", "rev-vdW-DF2 states of a free atom in the DFT code (1 atoms): 90 s on 8 vCPUs (AMD EPYC).", "rev-vdW-DF2 single points for the adatom's vibrations in the DFT code, 2 runs (97 atoms): 459 to 504 s each on 16 vCPUs (AMD EPYC 9755).", "r²SCAN+rVV10 single point of a clean slab, with the search for lower states, in the DFT code (96 atoms): 1,159 s on 16 vCPUs (AMD EPYC).", "r²SCAN+rVV10 states of a free atom in the DFT code (1 atoms): 141 s on 8 vCPUs (AMD EPYC).", "r²SCAN+rVV10 points that settle a minimum, and its search for lower states, in the DFT code (97 atoms): 1,108 s on 32 vCPUs (Intel Xeon).", "r²SCAN+rVV10 points that settle a saddle, and its search for lower states, in the DFT code (97 atoms): 837 s on 32 vCPUs (AMD EPYC).", "RPBE relaxation of a clean slab, 2 runs (96 atoms): 234 to 774 s each on 16 vCPUs (AMD EPYC).", "RPBE single point of a clean slab, with the search for lower states, in the DFT code (96 atoms): 645 s on 16 vCPUs (AMD EPYC).", "RPBE states of a free atom in the DFT code (1 atoms): 87 s on 8 vCPUs (AMD EPYC 9755).", "RPBE points that settle a minimum, and its search for lower states, in the DFT code (97 atoms): 765 s on 16 vCPUs (AMD EPYC).", "RPBE points that settle a saddle, and its search for lower states, in the DFT code (97 atoms): 2,233 s on 16 vCPUs (Intel Xeon)."]}